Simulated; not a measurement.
{"film": "RuSi", "face": "CsCl-type RuSi(110)", "precursor": "Ru(dmbd)(CO)3", "co_reactants": ["SiH3CH3"], "abbreviations": {"dmbd": "2,3-dimethylbutadiene, C6H10"}, "about": "A calculated cycle of thermal atomic layer deposition (ALD), in growth on one face of the film itself, so it says nothing of nucleation on another material. Its values are calculated, and use a measurement only where they say so. The precursor and the process may never have been tried, and volatility wasn't calculated. * marks an adsorbed species, (g) a gas and (s) a solid. Formulas show which atoms are joined, and no multiple bonds.", "caveat": "In rev-vdW-DF2's tests of this slab with Cl, CO and an adatom, a finer k-mesh than the energies' moved an energy of adsorption by up to 0.03 eV (1.5%), a wider cell (where the site was the same) by 0.02 eV (1.1%), and more held layers by 0.04 eV (2.2%), where the percentages are of those energies' mean size. The film is taken to be this form of the crystal, though it may grow in another, or be amorphous.", "series": ["Thermal ALD on CsCl-type RuSi(110) with SiH3CH3, in which the metal's precursor changes", "Thermal ALD on CsCl-type RuSi(110) from Ru(dmbd)(CO)3, in which the co-reactant changes", "Thermal ALD from Ru(dmbd)(CO)3 and SiH3CH3, in which the film or its face changes"], "conditions": "Ru(dmbd)(CO)3 at 10 Pa for 2 s, then SiH3CH3 at 100 Pa for 10 s, each followed by 5 s in vacuum.", "method": {"slab": "The slab was cut from the crystal at rev-vdW-DF2's lattice (a = 2.931 Å), and is 6.3 Å thick, with its lowest 50% of atoms held and Ru and Si outermost. In rev-vdW-DF2 it had the lowest surface energy of 8 endings of 5 low-index faces that aren't polar, each in its smallest cell, at chemical potentials midway between those of the film's equilibria with its two neighbouring solids.", "dft": "Plane-wave PAW DFT in our DFT code. Each adsorbed fragment and each step was calculated alone on a slab about 11 to 14 Å wide. Learned potentials proposed poses and paths, and rev-vdW-DF2 gave the structures and the adsorbates' harmonic vibrations. r²SCAN+rVV10, optB88-vdW and RPBE are single points on those. optB88-vdW is close kin to rev-vdW-DF2, so their agreement shows little. RPBE has no dispersion, and can leave a molecule unbound on those structures, which acts as a false barrier to its landing, so its kinetics means little for bulky precursors.", "network": "The steps were listed by rule: the loss of each ligand, the scissions of small fragments, chosen transfers of H and of ligands, and the ways to volatile products. A step outside that list may be faster. A metal complex or silane that any of our cycles doses is taken only in the pose in which it lands, even where a step makes it on the face. Some have a form that is lower by 0.2 to about 2 eV, so such a step can be far too slow. A larger ligand breaks down only by the one or two routes that a rough search with the learned potential PET-MAD found easiest, and takes H in one order. That choice matters: for one Ru precursor, adding other cycles' carbon fragments cut the growth 7 to 600 times, and the precursor's own deposition thousands of times.", "rates": "Harmonic transition-state theory, on the adsorbates' own modes less a saddle's lowest, with those under 50 cm⁻¹ raised to that, and ideal gases with their full entropy. There's no tunnelling, and equivalent paths count once. Diffusion and a molecule's landing in its adsorbed state are assumed to have no barrier. An atom joins or leaves a solid, with no barrier, as a bare adatom. On a flat face a lone one usually lies well above the solid, so the last ligand may leave more easily at a real step or island. A metal atom can also do so with one of the face's O, as at a kink, and in a further run with one halogen. Either can give etching, which may or may not be real. Where DFT's layers of a compound film's own elements, or of Al or Zn, gather into islands, atoms also pass straight between those and the solids, which can speed etching as well as growth, though a step's values are a lone adatom's. Other atoms first have to leave theirs.", "simulation": "Our own mean-field rate equations, with 15 sites a nm² and nothing fitted to measurements, ran from the clean face for up to 100 cycles. Residues can go on building up for thousands, so even a growth that isn't marked as still changing may later fall, or stop. By-products never return, one with a metal, Si or B but no C or H leaves no faster than its vapour pressure in that functional allows (where it isn't also a reactant, and the calculated solids and 100 Pa of O2 can make it up; RPBE's is often many powers of ten above the others', and can give false etching), and the face keeps its structure. In a cycle, residues stay on top and block the face, and a solid that their chemical potentials favour is only noted. The precursor was also run by itself, on the steps that all its cycles on this face share, and once more with its metal's carbides, nitrides, oxides and phosphides free to grow and one atomic layer of the film within reach. Any carbon of its own can also become graphite, with no barrier, in a third such run, and in no other. In those three its own O, and its N except on a nitride, are crowded as its other fragments are. No other solid has a surface of its own, so the model can miss the growth of an oxide that ends a real window. The cycles ended sooner only where they repeated exactly, or were very slow to integrate. Any others are marked as still changing if their deposit varied by over 5% plus 0.005 atoms a nm² in the last 30, unless they swing. A swing's mean can depend on the time steps. The metal and each calculated compound of the film's two elements can grow, with no barrier to nucleation or to mixing, though a bare metal atom reaches a compound only through its pure solid, and one atomic layer of the earlier film can react in each cycle, or in the whole of a reactant's run by itself. Many windows rest on that depth. Si or B that nothing takes up stays adsorbed, so its dose limits itself by assumption. Bare foreign adatoms that are under 1e-20 a site name no solid, unless the face also holds islands of them, or bare carbon chains.", "crowding": "A fragment's binding weakens as in DFT's layers of it, or of one with the same two or more atoms other than H, and steeply beyond the densest, which a small cell can make too sharp for a large ligand. Any other, and NH3, is raised by the layer's spreading pressure times its van der Waals footprint, and if it's volatile by at most its binding. Any attraction in DFT's layers is left out, unless single atoms gather into islands. A gas with a calculated vapour pressure counts as volatile above 1e-4 Pa, a sharp switch that can itself start or stop the growth. Only this cycle's own layers lend their curves, so another cycle on this face may crowd the same fragment differently. A molecule that may lie on top of the layer takes almost no room, so one that evaporates slowly can pile up past a layer. A metal complex's saddle is raised as its reactants are, and any other by the mean of its two sides. There are no hydrogen bonds between unlike species, so NH3 and H2O are hindered too much. In 5678 of our rev-vdW-DF2 calculations of a fragment or a saddle in a layer of another, made after this rule was chosen, the mean rise was 0.52 eV, and 0.80 eV by this rule, whose mean error was 0.50 eV (77% of the rises' mean size). 40% of those layers were of O, CO, Cl or F, and 75% on pure metals. A full layer can jam, since a step's products need their whole size in it, which can give a false lack of growth. Growth can be very sensitive to those sizes: making one residue 7% smaller cut one cycle's a hundredfold, and giving fragments that differ only in H their own sizes, in place of one, moved some onsets by over 200 K, in several functionals alike. The model also assumes that H crowds only H, that bare metal atoms crowd only each other, that a co-reactant's own O, N, halogen, Si, B, Al or Zn species crowd only each other (but for O beside a halide or oxide precursor), and that all the rest crowd each other. In DFT's layers those groups do crowd each other. The assumption stands in for a real layer's defects and for reactions on top of it, so the groups' amounts can add up to more than a real face holds. One further run has a single group. Where a layer was calculated in two cells, and its lone fragment binds more strongly in the wider one than in the narrower, that gain is left out, as is any smaller repulsion."}, "checks_against_measurements": ["This model missed our pass mark against published processes (70% of each outcome right, and temperatures within 50 K, better than guessing their median and 75% in order). So did an earlier version, whose cases guided its changes. It ran at its own doses, on flat faces, and is fitted to no case, but wasn't built blind to any. Growth counted, self-limited or not, at any temperature that the paper tried, unless one foreign solid stayed favoured. The figures are rev-vdW-DF2's. Its new cases are too few for a pass. Of 6 processes that grew the metal, it grew it in 3, but all of those are just old cases with one more dose. In 6 that grew an oxide or a nitride, it grew no metal, but nothing else either. For 7 precursors, its temperatures of decomposition were a mean 219 K from the published ones (42% of the absolute temperature; +162 K with its sign), or 120 K (23%; +40 K) if their carbon can become graphite, against 85 K for guessing their median. Many of the published ones are only upper bounds, and one is disputed. On the old cases, which are no test of the changes, it grew the metal in 19 of the 24 that did (RPBE in 4, and rev-vdW-DF2 in 2 if every adsorbate crowds every other), and wrongly in 3 of the 11 that didn't. It was off by 78 K (16%; +58 K) in 18 lowest reported temperatures of growth, against 47 K for guessing, and by 267 K (50%; +255 K) in 8 of decomposition, or 126 K (24%; +37 K) with graphite, against 86 K. Temperatures outside 50 to 650 °C count as those ends, and without graphite 9 of the 15 precursors didn't decompose below 650 °C. Most of the processes that grew the metal burn the ligands of Ru, Rh or Ir, and none confirms the model's growth from a chloride, or of a silicide or an aluminide.", "Against the tabulated enthalpies of 26 whole reactions of 12 precursors (halides, carbonyls and RuO₄), for each molecule of precursor, the mean absolute error was 1.57 eV (47% of the mean size) in rev-vdW-DF2, 1.59 (47%) in r²SCAN+rVV10, 1.94 (57%) in optB88-vdW and 1.76 (52%) in RPBE. Every one was too far uphill in every method, so the methods' spread doesn't show this error. VASP repeated three of them in all but RPBE, and was a further 0.05 to 0.36 eV uphill (2% to 13% of the error). In rev-vdW-DF2, 93 differences between them of over 0.3 eV (5.1 on average) were 15% off, and 95% had the right sign. So rev-vdW-DF2 missed our pass mark (0.5 eV and 15%). For 3 that burn two precursors' ligands, the mean absolute error was 5.53 eV (8.9% of the mean size) in rev-vdW-DF2, 4.46 (7.1%) in r²SCAN+rVV10, 5.67 (9.1%) in optB88-vdW and 4.88 (7.8%) in RPBE. So rev-vdW-DF2 missed our pass mark (the same).", "Against 15 barriers of small molecules on Ru, Rh, Ir and NiAl, derived from measurements (three are those of functionals that match molecular beams, one of them RPBE), the mean absolute error was 0.41 eV (46% of the mean size) in rev-vdW-DF2, 0.50 (55%) in r²SCAN+rVV10, 0.35 (39%) in optB88-vdW and 0.16 (18%) in RPBE. On average rev-vdW-DF2 put the 7 from the gas 0.56 eV (77%) too low, the 5 splittings on the surface 0.29 eV (31%) too low and the 3 recombinations 0.28 eV (22%) too high. In rev-vdW-DF2, 29 differences between them of over 0.2 eV (0.87 on average) were 58% off, and 86% had the right sign. So rev-vdW-DF2 missed our pass mark (0.2 eV and 25%, with differences under 50% off and 85% right in sign). RPBE met it. Trends between faces are barely tested. No measured case had a halogen, a precursor or a large ligand, or was on Mo or a silicide.", "Against 9 binding energies of H, O and small molecules on Ru, Rh and Ir, derived from measurements, the mean absolute error was 0.33 eV (29% of the mean size) in rev-vdW-DF2, 0.49 (43%) in r²SCAN+rVV10, 0.33 (29%) in optB88-vdW and 0.29 (25%) in RPBE. In rev-vdW-DF2, all of them were too strong. RPBE's error is mostly that of NH₃ and two alkanes, which it binds too weakly or not at all. In rev-vdW-DF2, 7 differences between them of over 0.2 eV (0.61 on average) were 25% off, and 100% had the right sign. So rev-vdW-DF2 missed our pass mark (0.2 eV and 25%, with differences under 50% off and 85% right in sign). Trends between faces are barely tested. No measured case had a halogen, a precursor or a large ligand, or was on Mo or a compound."], "this_network": {"fragments": 78, "steps": {"with a saddle": 106, "with no saddle on their lowest proposed path": 1, "with an estimated top": 4}, "layers": 15}, "how_steps_are_given": "Each functional's list is the reaction energy and the barrier (electronic, in eV), and log10 of the rate constant per second at 200, 300 and 400 °C. All are for the bare face, and count from reactants that lie apart, so crowding changes them. A rate is the constant times each reactant's coverage, and a landing's is for one site at its dose's pressure. The bonds and the prefactor are rev-vdW-DF2's, and the prefactor goes with the electronic barrier at 300 °C. The lists of fastest steps rank only scissions, chosen transfers and desorption, and not additions or most other reverse steps, which may be faster.", "cycle": {"simulation": "rev-vdW-DF2's at 400 °C", "outcome": "self-limited growth, off the film's composition, with solid C favoured", "its last cycle's balance for each Ru atom, to two figures, without traces but with side reactions, which an endless supply of gas can make huge": "Ru(dmbd)(CO)3(g) + 1.5 SiH3CH3(g) → 0.5 Ru2Si3(s) + 3.7 C2H2(g) + 3 CO(g) + 5.7 H2(g)", "route": "One closed route along that cycle's net flows, for one unit of Ru2Si3. Others run beside it, so its net reaction needn't be the balance.", "net": {"reaction": "2 Ru(dmbd)(CO)3(g) + 3 SiH3CH3(g) → Ru2Si3(s) + 15/2 C2H2(g) + 6 CO(g) + 23/2 H2(g)", "electronic energy, and free energy at 200, 300 and 400 °C with each gas at 1 bar, in eV": {"rev-vdW-DF2": [23.55, 8.14, 5.45, 2.74], "r²SCAN+rVV10": [25.5, 10.09, 7.4, 4.69], "optB88-vdW": [23.44, 8.03, 5.34, 2.63], "RPBE": [21.99, 6.58, 3.89, 1.18]}, "agreement": "The functionals agree on the sign at 300 °C, where they differ by up to 3.51 eV, or 64% of its mean size.", "by_other_methods": {"about": "Enthalpy at 298 K, partly from measurement. The gases and the solid's free atoms are in each method, in Gaussians, with rev-vdW-DF2's vibrations. The atoms condense by their elements' measured enthalpies of sublimation (CRC Handbook, 2000), and a compound forms from its elements in rev-vdW-DF2. It has no spin–orbit coupling, whose lowering of a heavy atom would put deposition further downhill. No rate or simulation uses it. Against the tabulated enthalpies of 12 reductions of gaseous halides and oxides by H₂, the mean absolute error was 0.46 eV (20% of the mean size) in ωB97M-V, 0.55 (23%) in ωB97M(2) and 0.35 (15%) in CCSD(T). So ωB97M-V missed our pass mark (0.5 eV and 15%). On the 26 reactions by which the slabs' methods were checked, the mean absolute error was 0.72 eV (21% of the mean size) in ωB97M-V, 0.85 (25%) in ωB97M(2) and 0.32 (9.4%) in CCSD(T). On the 3 that burn ligands, the mean absolute error was 1.68 eV (2.7% of the mean size) in ωB97M-V, 1.68 (2.7%) in ωB97M(2) and 0.32 (2.1%) in CCSD(T) (on the 1 that gave a value). No scored case had Rh or Ir.", "enthalpy_at_25_°C_eV": {"CCSD(T)": 18.58, "ωB97M-V": 18.76, "ωB97M(2)": 20.29}}}, "doses": [{"dose": "Ru(dmbd)(CO)3", "sum": "2 Ru(dmbd)(CO)3(g) + 2 C2* + 3/5 Si* → 1/5 Ru2Si3(s) + 8/5 Ru(CH3C(CH)C(CH2)CH3)* + 2 C2H2(g) + 4/5 CH2CC* + 6 CO(g)", "steps": [{"step": "Ru(dmbd)(CO)3(g) → Ru(dmbd)(CO)3*", "times": "2", "rev-vdW-DF2": [-0.8, 0.0, 3.7, 3.7, 3.6], "r²SCAN+rVV10": [-1.0, 0.0, 3.7, 3.7, 3.6], "optB88-vdW": [-0.89, 0.0, 3.7, 3.7, 3.6], "RPBE": [0.55, 0.55, -7.1, -6.0, -5.1]}, {"step": "Ru(dmbd)(CO)3* → Ru(dmbd)(CO)2* + CO*", "times": "2", "note": "Its top isn't a converged saddle, but is held where a learned potential's was.", "rev-vdW-DF2": [-2.07, 0.0, 13.0, 13.1, 13.1], "r²SCAN+rVV10": [-2.14, 0.0, 13.0, 13.1, 13.1], "optB88-vdW": [-1.94, 0.0, 13.0, 13.1, 13.1], "RPBE": [-1.48, 0.19, 8.8, 9.2, 9.4], "log10_prefactor": 13.1}, {"step": "Ru(dmbd)(CO)2* → Ru(dmbd)(CO)* + CO*", "times": "2", "rev-vdW-DF2": [-0.5, 0.12, 11.2, 11.4, 11.6], "r²SCAN+rVV10": [-0.56, 0.13, 11.1, 11.3, 11.5], "optB88-vdW": [-0.48, 0.11, 11.4, 11.6, 11.7], "RPBE": [-0.71, 0.17, 10.7, 11.0, 11.3], "bonds_at_the_saddle": "Ru–C 2.42 Å", "log10_prefactor": 12.5}, {"step": "Ru(dmbd)(CO)* → Ru(dmbd)* + CO*", "times": "2", "rev-vdW-DF2": [0.16, 0.6, 6.4, 7.5, 8.2], "r²SCAN+rVV10": [0.13, 0.64, 6.0, 7.1, 8.0], "optB88-vdW": [0.11, 0.56, 6.8, 7.8, 8.6], "RPBE": [0.12, 0.7, 5.3, 6.6, 7.5], "bonds_at_the_saddle": "Ru–C 2.58 Å", "log10_prefactor": 12.8}, {"step": "Ru(dmbd)* → Ru(CH3C(CH)C(CH2)CH3)* + H*", "times": "2", "rev-vdW-DF2": [0.6, 1.06, 3.3, 5.0, 6.2], "r²SCAN+rVV10": [0.66, 1.11, 2.7, 4.5, 5.8], "optB88-vdW": [0.72, 1.7, 3.7, 5.1], "RPBE": [0.8, 1.26, 1.1, 3.2, 4.7], "bonds_at_the_saddle": "C–H 1.84 Å", "log10_prefactor": 14.3}, {"step": "Ru(CH3C(CH)C(CH2)CH3)* → Ru* + CH3C(CH)C(CH2)CH3*", "times": "2/5", "note": "Its top isn't a converged saddle, but is held where a learned potential's was.", "rev-vdW-DF2": [0.93, 1.76, -6.6, -3.3, -1.0], "r²SCAN+rVV10": [0.81, 1.77, -6.7, -3.4, -1.1], "optB88-vdW": [0.9, 1.56, -4.5, -1.6, 0.5], "RPBE": [1.2, 1.85, -7.6, -4.1, -1.7], "log10_prefactor": 12.2}, {"step": "CH3C(CH)C(CH2)CH3* → CH3C(C)C(CH2)CH3* + H*", "times": "2/5", "rev-vdW-DF2": [0.23, 0.61, 9.3, 10.2, 10.8], "r²SCAN+rVV10": [0.21, 0.59, 9.5, 10.3, 11.0], "optB88-vdW": [0.17, 0.65, 8.8, 9.8, 10.5], "RPBE": [0.29, 0.68, 8.5, 9.6, 10.3], "bonds_at_the_saddle": "C–H 1.62 Å", "log10_prefactor": 15.5}, {"step": "CH3C(C)C(CH2)CH3* → CH3C(C)C(CH)CH3* + H*", "times": "2/5", "rev-vdW-DF2": [0.3, 0.7, 7.1, 8.2, 9.0], "r²SCAN+rVV10": [0.19, 0.72, 7.0, 8.1, 8.9], "optB88-vdW": [0.49, 0.86, 5.4, 6.8, 7.9], "RPBE": [0.53, 0.74, 6.7, 7.9, 8.8], "bonds_at_the_saddle": "C–H 1.65 Å", "log10_prefactor": 14.4}, {"step": "CH3C(C)C(CH)CH3* → CH3C(C)C(C)CH3* + H*", "times": "2/5", "rev-vdW-DF2": [0.0, 0.35, 10.4, 10.9, 11.3], "r²SCAN+rVV10": [0.04, 0.4, 9.9, 10.5, 10.9], "optB88-vdW": [0.02, 0.4, 9.9, 10.5, 10.9], "RPBE": [0.04, 0.41, 9.8, 10.4, 10.9], "bonds_at_the_saddle": "C–H 1.65 Å", "log10_prefactor": 14.0}, {"step": "CH3C(C)C(C)CH3* → 2 CH3CC*", "times": "2/5", "rev-vdW-DF2": [0.95, 1.86, -4.9, -1.5, 0.9], "r²SCAN+rVV10": [0.96, 1.98, -6.2, -2.6, 0.0], "optB88-vdW": [0.97, 1.82, -4.4, -1.1, 1.2], "RPBE": [0.78, 1.8, -4.3, -1.0, 1.3], "bonds_at_the_saddle": "C–C 2.36 Å", "log10_prefactor": 14.9}, {"step": "CH3CC* → CH2CC* + H*", "times": "4/5", "rev-vdW-DF2": [0.5, 1.27, 0.4, 2.5, 3.9], "r²SCAN+rVV10": [0.56, 1.37, -0.7, 1.6, 3.2], "optB88-vdW": [0.47, 1.31, 0.0, 2.1, 3.6], "RPBE": [0.55, 1.43, -1.3, 1.1, 2.7], "bonds_at_the_saddle": "C–H 1.63 Å", "log10_prefactor": 13.6}, {"step": "C2* + H* → CHC*", "times": "2", "rev-vdW-DF2": [-0.86, 0.71, 5.2, 6.5, 7.4], "r²SCAN+rVV10": [-0.96, 0.75, 4.8, 6.1, 7.1], "optB88-vdW": [-0.74, 0.66, 5.7, 6.9, 7.7], "RPBE": [-0.86, 0.74, 4.8, 6.2, 7.1], "bonds_at_the_saddle": "C–H 1.50 Å", "log10_prefactor": 12.7}, {"step": "CHC* + H* → C2H2*", "times": "2", "rev-vdW-DF2": [-0.38, 0.8, 4.3, 5.7, 6.8], "r²SCAN+rVV10": [-0.42, 0.88, 3.4, 5.0, 6.2], "optB88-vdW": [-0.45, 0.82, 4.1, 5.6, 6.6], "RPBE": [-0.46, 0.81, 4.2, 5.7, 6.7], "bonds_at_the_saddle": "C–H 1.57 Å", "log10_prefactor": 12.8}, {"step": "C2H2* → C2H2(g)", "times": "2", "rev-vdW-DF2": [1.87, 1.87, -1.9, 1.5, 3.8], "r²SCAN+rVV10": [2.08, 2.08, -4.2, -0.4, 2.2], "optB88-vdW": [1.77, 1.77, -0.8, 2.3, 4.5], "RPBE": [1.11, 1.11, 6.2, 8.1, 9.5], "log10_prefactor": 17.9}, {"step": "CO* → CO(g)", "times": "6", "rev-vdW-DF2": [1.77, 1.77, -2.3, 0.8, 3.0], "r²SCAN+rVV10": [1.87, 1.87, -3.4, -0.1, 2.2], "optB88-vdW": [1.72, 1.72, -1.7, 1.3, 3.4], "RPBE": [1.4, 1.4, 1.7, 4.1, 5.7], "log10_prefactor": 16.4}, {"step": "Ru* → Ru(s)", "times": "2/5", "reaction_energy_eV": {"rev-vdW-DF2": -1.86, "r²SCAN+rVV10": -1.65, "optB88-vdW": -1.77, "RPBE": -1.63}}, {"step": "2/3 Ru(s) + Si* → 1/3 Ru2Si3(s)", "times": "3/5", "reaction_energy_eV": {"rev-vdW-DF2": -1.12, "r²SCAN+rVV10": -1.31, "optB88-vdW": -1.09, "RPBE": -1.26}}]}, {"dose": "SiH3CH3", "sum": "8/5 Ru(CH3C(CH)C(CH2)CH3)* + 3 SiH3CH3(g) + 4/5 CH2CC* → 4/5 Ru2Si3(s) + 11/2 C2H2(g) + 23/2 H2(g) + 2 C2* + 3/5 Si*", "steps": [{"step": "Ru(CH3C(CH)C(CH2)CH3)* → Ru* + CH3C(CH)C(CH2)CH3*", "times": "8/5", "values": "as above"}, {"step": "CH3C(CH)C(CH2)CH3* → CH3C(C)C(CH2)CH3* + H*", "times": "8/5", "values": "as above"}, {"step": "CH3C(C)C(CH2)CH3* → CH3C(C)C(CH)CH3* + H*", "times": "8/5", "values": "as above"}, {"step": "CH3C(C)C(CH)CH3* → CH3C(C)C(C)CH3* + H*", "times": "8/5", "values": "as above"}, {"step": "CH3C(C)C(C)CH3* → 2 CH3CC*", "times": "8/5", "values": "as above"}, {"step": "SiH3CH3(g) → SiH3CH3*", "times": "3", "rev-vdW-DF2": [-1.65, 0.0, 5.1, 5.0, 5.0], "r²SCAN+rVV10": [-1.86, 0.0, 5.1, 5.0, 5.0], "optB88-vdW": [-1.47, 0.0, 5.1, 5.0, 5.0], "RPBE": [-0.89, 0.0, 5.1, 5.0, 5.0]}, {"step": "CH3CC* → CH2CC* + H*", "times": "16/5", "values": "as above"}, {"step": "CH2CC* → CH2C* + C*", "times": "4", "rev-vdW-DF2": [0.08, 1.48, -3.0, -0.3, 1.6], "r²SCAN+rVV10": [-0.04, 1.4, -2.2, 0.3, 2.1], "optB88-vdW": [0.13, 1.59, -4.2, -1.3, 0.7], "RPBE": [0.53, 1.86, -7.1, -3.7, -1.3], "bonds_at_the_saddle": "C–C 1.83 Å", "log10_prefactor": 12.6}, {"step": "SiH3CH3* → SiH2CH3* + H*, with no saddle by assumption", "times": "3", "note": "Many starts of SiH3CH3* fell apart as they relaxed on the learned potential PET-MAD, so the simulation lets it split and rejoin with no saddle, beside any path that has one. DFT didn't test that.", "reaction_energy_eV": {"rev-vdW-DF2": 0.02, "r²SCAN+rVV10": 0.06, "optB88-vdW": -0.01, "RPBE": 0.04}}, {"step": "SiH2CH3* → SiHCH3* + H*", "times": "3", "rev-vdW-DF2": [0.23, 0.56, 8.3, 9.2, 9.9], "r²SCAN+rVV10": [0.17, 0.54, 8.5, 9.4, 10.0], "optB88-vdW": [0.32, 0.68, 7.0, 8.1, 9.0], "RPBE": [0.3, 0.66, 7.2, 8.3, 9.1], "bonds_at_the_saddle": "Si–H 3.38 Å", "log10_prefactor": 14.1}, {"step": "SiHCH3* → SiCH3* + H*", "times": "3", "rev-vdW-DF2": [0.04, 0.36, 10.5, 11.1, 11.6], "r²SCAN+rVV10": [0.08, 0.45, 9.6, 10.3, 10.9], "optB88-vdW": [0.04, 0.39, 10.3, 10.9, 11.4], "RPBE": [0.04, 0.39, 10.3, 10.9, 11.4], "bonds_at_the_saddle": "Si–H 3.44 Å", "log10_prefactor": 14.3}, {"step": "SiCH3* → CH3* + Si*", "times": "3", "rev-vdW-DF2": [0.99, 1.44, -3.1, -0.5, 1.4], "r²SCAN+rVV10": [1.19, 1.65, -5.4, -2.4, -0.2], "optB88-vdW": [0.97, 1.41, -2.8, -0.2, 1.6], "RPBE": [1.68, -5.7, -2.6, -0.4], "bonds_at_the_saddle": "C–Si 2.91 Å", "log10_prefactor": 12.2}, {"step": "CH2C* → CHC* + H*", "times": "4", "rev-vdW-DF2": [0.85, 1.44, -0.5, 2.0, 3.7], "r²SCAN+rVV10": [0.84, 1.44, -0.5, 2.0, 3.7], "optB88-vdW": [0.92, 1.54, -1.6, 1.1, 2.9], "RPBE": [0.91, 1.51, -1.3, 1.3, 3.2], "bonds_at_the_saddle": "C–H 1.62 Å", "log10_prefactor": 14.6}, {"step": "CH3* → CH2* + H*", "times": "3", "rev-vdW-DF2": [0.42, 0.7, 5.7, 6.7, 7.5], "r²SCAN+rVV10": [0.35, 0.63, 6.4, 7.3, 8.0], "optB88-vdW": [0.51, 0.82, 4.4, 5.6, 6.5], "RPBE": [0.71, 0.94, 3.1, 4.6, 5.6], "bonds_at_the_saddle": "C–H 1.61 Å", "log10_prefactor": 12.9}, {"step": "CH2* → CH* + H*", "times": "3", "rev-vdW-DF2": [0.05, 0.24, 11.1, 11.5, 11.7], "r²SCAN+rVV10": [0.11, 0.29, 10.6, 11.0, 11.3], "optB88-vdW": [0.05, 0.27, 10.8, 11.2, 11.5], "RPBE": [0.11, 0.28, 10.7, 11.2, 11.5], "bonds_at_the_saddle": "C–H 1.60 Å", "log10_prefactor": 13.6}, {"step": "CHC* + H* → C2H2*", "times": "4", "values": "as above"}, {"step": "2 CH* → C2H2*", "times": "3/2", "rev-vdW-DF2": [-0.45, 0.74, 5.1, 6.5, 7.5], "r²SCAN+rVV10": [-0.54, 0.74, 5.1, 6.5, 7.5], "optB88-vdW": [-0.45, 0.76, 4.9, 6.3, 7.3], "RPBE": [-0.65, 0.67, 5.8, 7.1, 8.0], "bonds_at_the_saddle": "C–C 1.99 Å", "log10_prefactor": 13.0}, {"step": "C2H2* → C2H2(g)", "times": "11/2", "values": "as above"}, {"step": "2 C* → C2*", "times": "2", "note": "Its top isn't a converged saddle, but is held where a learned potential's was.", "rev-vdW-DF2": [-0.04, 0.5, 2.7, 4.3], "r²SCAN+rVV10": [0.17, 1.46, -2.1, 0.6, 2.5], "optB88-vdW": [-0.14, 1.2, 0.7, 2.9, 4.4], "RPBE": [-0.55, 1.02, 2.6, 4.4, 5.7], "log10_prefactor": 13.4}, {"step": "2 H* → H2*", "times": "23/2", "rev-vdW-DF2": [0.1, 0.2, 10.9, 11.2, 11.5], "r²SCAN+rVV10": [0.07, 0.17, 11.2, 11.5, 11.7], "optB88-vdW": [0.12, 0.24, 10.4, 10.8, 11.2], "RPBE": [0.05, 0.16, 11.3, 11.6, 11.8], "bonds_at_the_saddle": "H–H 1.32 Å", "log10_prefactor": 12.9}, {"step": "H2* → H2(g)", "times": "23/2", "rev-vdW-DF2": [0.35, 0.35, 11.5, 12.1, 12.4], "r²SCAN+rVV10": [0.48, 0.48, 10.1, 10.9, 11.4], "optB88-vdW": [0.26, 0.26, 12.5, 12.8, 13.1], "RPBE": [0.13, 0.13, 13.0, 13.1, 13.1], "log10_prefactor": 15.1}, {"step": "Ru* → Ru(s)", "times": "8/5", "values": "as above"}, {"step": "2/3 Ru(s) + Si* → 1/3 Ru2Si3(s)", "times": "12/5", "values": "as above"}]}]}, "competing_reactions": {"fastest_steps_of_each_reactant_and_ligand": {"Ru(dmbd)(CO)3*": [{"step": "Ru(dmbd)(CO)3* → Ru(dmbd)(CO)2* + CO*", "values": "as above"}, {"step": "Ru(dmbd)(CO)3* → Ru(dmbd)(CO)3(g)", "rev-vdW-DF2": [0.8, 0.8, 9.4, 10.8, 11.8], "r²SCAN+rVV10": [1.0, 1.0, 7.3, 9.1, 10.3], "optB88-vdW": [0.89, 0.89, 8.5, 10.1, 11.1], "RPBE": [-0.55, 0.0, 13.0, 13.1, 13.1], "log10_prefactor": 17.9}, {"step": "Ru(dmbd)(CO)3* → Ru(CO)3* + dmbd*", "note": "Its top isn't a converged saddle, but is held where a learned potential's was.", "rev-vdW-DF2": [-1.8, 0.61, 5.1, 6.3, 7.1], "r²SCAN+rVV10": [-1.83, 0.54, 5.8, 6.9, 7.6], "optB88-vdW": [-1.61, 0.56, 5.7, 6.7, 7.5], "RPBE": [-0.85, 0.79, 3.2, 4.7, 5.7], "log10_prefactor": 11.7}], "SiH3CH3*": [{"step": "SiH3CH3* → SiH2CH3* + H*, with no saddle by assumption", "values": "as above"}, {"step": "SiH3CH3* → SiH2CH3* + H*", "rev-vdW-DF2": [0.02, 0.36, 10.0, 10.6, 11.1], "r²SCAN+rVV10": [0.06, 0.45, 9.1, 9.9, 10.4], "optB88-vdW": [-0.01, 0.36, 10.0, 10.6, 11.1], "RPBE": [0.04, 0.4, 9.5, 10.2, 10.7], "bonds_at_the_saddle": "Si–H 3.26 Å", "log10_prefactor": 13.8}, {"step": "SiH3CH3* → SiH3CH3(g)", "rev-vdW-DF2": [1.65, 1.65, -0.8, 2.2, 4.2], "r²SCAN+rVV10": [1.86, 1.86, -3.0, 0.4, 2.7], "optB88-vdW": [1.47, 1.47, 1.2, 3.8, 5.6], "RPBE": [0.89, 0.89, 7.3, 8.9, 10.0], "log10_prefactor": 16.7}], "dmbd*": [{"step": "dmbd* → CH3C(CH2)C(CH2)CH2* + H*", "rev-vdW-DF2": [0.6, 0.89, 5.4, 6.7, 7.7], "r²SCAN+rVV10": [0.63, 0.95, 4.7, 6.2, 7.3], "optB88-vdW": [0.6, 0.88, 5.5, 6.9, 7.8], "RPBE": [0.74, 0.92, 5.1, 6.5, 7.5], "bonds_at_the_saddle": "C–H 1.70 Å", "log10_prefactor": 14.6}, {"step": "dmbd* → dmbd(g)", "rev-vdW-DF2": [1.52, 1.52, 3.4, 6.0, 7.9], "r²SCAN+rVV10": [1.63, 1.63, 2.1, 5.0, 7.0], "optB88-vdW": [1.41, 1.41, 4.5, 6.9, 8.7], "RPBE": [-0.1, 0.0, 13.0, 13.1, 13.1], "log10_prefactor": 19.4}, {"step": "dmbd* → CH3C(CH)C(CH2)CH3* + H*", "rev-vdW-DF2": [0.41, 1.22, 1.5, 3.5, 4.9], "r²SCAN+rVV10": [0.42, 1.27, 1.0, 3.1, 4.5], "optB88-vdW": [0.44, 1.29, 0.7, 2.9, 4.4], "RPBE": [0.47, 1.36, 0.0, 2.3, 3.9], "bonds_at_the_saddle": "C–H 1.78 Å", "log10_prefactor": 14.2}], "CO*": [{"step": "CO* → CO(g)", "values": "as above"}, {"step": "CO* → C* + O*", "rev-vdW-DF2": [0.97, 2.82, -17.4, -12.3, -8.6], "r²SCAN+rVV10": [0.8, 2.87, -17.9, -12.6, -9.0], "optB88-vdW": [0.95, 2.78, -16.9, -11.9, -8.3], "RPBE": [1.68, 3.33, -22.9, -16.8, -12.5], "bonds_at_the_saddle": "C–O 1.84 Å", "log10_prefactor": 12.5}]}, "the_precursor_alone": {"about": "One dose and purge of the precursor on the clean face at 400 °C, in rev-vdW-DF2's simulation.", "gases_given_off_less_taken_up_per_nm2": {"CO(g)": 8.4, "H2(g)": 4.4, "Ru(dmbd)(CO)3(g)": -2.8, "C2H2(g)": 0.23, "CH3CCH(g)": 0.049}, "left_on_each_nm2": {"CH2CC*": 1.9, "Ru(CH3C(CH)C(CH2)CH3)*": 1.2, "Ru(CH3C(CH2)C(CH2)CH2)*": 0.45, "C2*": 0.3}, "one_of_its_routes": "Ru(dmbd)(CO)3(g) → Ru(CH3C(CH)C(CH2)CH3)* + 3 CO(g) + 1/2 H2(g)", "steps": [{"step": "Ru(dmbd)(CO)3(g) → Ru(dmbd)(CO)3*", "values": "as above"}, {"step": "Ru(dmbd)(CO)3* → Ru(dmbd)(CO)2* + CO*", "values": "as above"}, {"step": "Ru(dmbd)(CO)2* → Ru(dmbd)(CO)* + CO*", "values": "as above"}, {"step": "Ru(dmbd)(CO)* → Ru(dmbd)* + CO*", "values": "as above"}, {"step": "Ru(dmbd)* → Ru(CH3C(CH)C(CH2)CH3)* + H*", "values": "as above"}, {"step": "CO* → CO(g)", "times": "3", "values": "as above"}, {"step": "2 H* → H2*", "times": "1/2", "values": "as above"}, {"step": "H2* → H2(g)", "times": "1/2", "values": "as above"}]}, "by_thermodynamics": {"about": "Each reactant's most favourable overall reaction by itself or with the film, whatever its rate, among the calculated solids and this network's gases, by rev-vdW-DF2's free energy at 300 °C.", "Ru(dmbd)(CO)3": {"reaction": "3/2 RuSi(s) + Ru(dmbd)(CO)3(g) → 3/2 SiO2(s) + 5/2 Ru(s) + 13/2 C(s) + 5/2 CH4(g)", "electronic energy, and free energy at 200, 300 and 400 °C with each gas at 1 bar, in eV": {"rev-vdW-DF2": [-8.8, -8.98, -9.01, -9.02], "r²SCAN+rVV10": [-9.41, -9.59, -9.62, -9.63], "optB88-vdW": [-9.35, -9.54, -9.56, -9.57], "RPBE": [-6.71, -6.89, -6.92, -6.93]}, "agreement": "The functionals agree on the sign at 300 °C, where they differ by up to 2.70 eV, or 31% of its mean size."}, "SiH3CH3": {"reaction": "2 RuSi(s) + SiH3CH3(g) → Ru2Si3(s) + H2(g) + CH4(g)", "electronic energy, and free energy at 200, 300 and 400 °C with each gas at 1 bar, in eV": {"rev-vdW-DF2": [-1.07, -1.46, -1.54, -1.63], "r²SCAN+rVV10": [-0.93, -1.32, -1.41, -1.49], "optB88-vdW": [-1.06, -1.45, -1.53, -1.62], "RPBE": [-0.89, -1.28, -1.36, -1.45]}, "agreement": "The functionals agree on the sign at 300 °C, where they differ by up to 0.18 eV, or 12% of its mean size."}}, "decomposition_in_the_gas": {"method": "Single points in Gaussian bases in our DFT code, on PBE0-D3(BJ) structures, for the single steps that a search with the learned potential OrbMol-v2 found likeliest. Saddles have transition-state theory's rates, and bonds that break without one a ceiling, from rejoining at every collision. The rates are for 10 Pa of the vapour in 100 Pa of N2, and are forward ones alone, so less is lost where the products rejoin. Surfaces, chains and routes of several steps aren't counted, and can be far faster. Against 5 measured rates of silanes' and aluminium alkyls' eliminations at high pressure, the rates were off by a mean factor of 18.1 in ωB97M-V, 19.8 in PBE0-D3(BJ) and 86.0 in r²SCAN-D4. As free-energy barriers, in ωB97M-V, 8 differences between them of over 0.2 eV (0.68 on average) were 29% off, and 100% had the right sign. So ωB97M-V missed our pass mark (tenfold, with differences under 50% off and 85% right in sign). No transition metal's rate was checked, nor the slowing at low pressure. These rates aren't in the simulation.", "Ru(dmbd)(CO)3": {"fastest_at_400_°C": "Ru(dmbd)(CO)3 → Ru(dmbd)(CO)2 + CO", "log10 of a ceiling on the calculated channels' forward rate per second at 200, 300 and 400 °C": {"ωB97M-V": [0.7, 3.8, 5.8], "PBE0-D3(BJ)": [-1.4, 2.1, 4.5], "r²SCAN-D4": [-1.9, 1.7, 4.2], "ωB97M(2)": [-1.0, 2.4, 4.8], "CCSD(T)": [0.2, 3.4, 5.5]}}, "SiH3CH3": {"fastest_at_400_°C": "SiH3CH3 → SiHCH3 + H2", "doubts": ["This molecule is one of the check's. At 915 °C and high pressure, ωB97M-V's rate for single molecules is 1.8 times too slow."], "log10 of the calculated channels' forward rate per second at 200, 300 and 400 °C": {"ωB97M-V": [-14.1, -9.2, -5.7], "PBE0-D3(BJ)": [-12.9, -8.2, -4.9], "r²SCAN-D4": [-12.6, -7.9, -4.7], "ωB97M(2)": [-15.1, -10.0, -6.4], "CCSD(T)": [-14.6, -9.5, -6.0]}}}}, "simulated_growth": {"about": "Simulated every 25 °C. Growth is the metal's atoms a nm² in the last cycle, and counts from 0.15. It's unlimited, as in chemical vapour deposition, if it's over 30 or if a dose of the precursor by itself still deposits over a quarter as much after 200 to 1,900 s of it, on the shared steps, which lack any traps or routes that this cycle's add. That deposit may then still be changing, by tenfold or more. What one reactant deposits otherwise is named at about that share, and etching is a net loss of the metal. Such rates assume an endless supply of gas. Self-limited growth needn't be saturated, since the cycle may clear the residues that stop a reactant by itself. A window is where growth is self-limited, the metal's share of the deposit is within 9 at.% of the film's, the precursor doesn't go on depositing with its residues, and no foreign solid is named. One is named only if it's favoured at the end of every dose (in unlimited growth, of the precursor's), among the elements and the incomplete set of compounds, nearly all binary, that were calculated. The face also has to hold over one atom a nm² of each of its foreign elements, even if only in whole ligands, so a solid may be favoured within a window too. Of several, the one that gains most for each of its atoms is named, though another may be more stable. Where the cycles swing, and no solid passes that test in all of them, one that passes it in over half of them is named. Here the precursor by itself gets up to 2,900 s, which end in up to 600 doses of 2 s. All four functionals put every checked deposition from a halide, a carbonyl or RuO4 too far uphill, by about half of its enthalpy's mean size, so a lack of growth, or etching, may be false even where they agree.", "doubt": "Any metal from the precursor by itself grows at this compound face's rates, though it would soon cover the face, so such growth may be false. The precursor's carbon has no sink in the model's main runs, so any that stays shuts the face, and limits the growth by assumption. A lack of deposition by the precursor alone, or a window's upper end, is therefore no sign that it's stable. In the other limit, if its carbon can also become graphite with no barrier, which may be too easy, the precursor alone first goes on depositing at 375 °C in rev-vdW-DF2. Only bare C atoms and chains become graphite, so any other fragments can jam the face, and delay that by over 100 K.", "rev-vdW-DF2": {"outcomes": {"50 to 350 °C": "no growth of RuSi, with solid C favoured", "375 to 425 °C": "self-limited growth, off the film's composition, with solid C favoured", "450 to 500 °C": "self-limited growth, off the film's composition, with solid C favoured; the precursor by itself deposits more if its residues can form RuC (which is unstable to its elements at 300 °C, and so stands for an impure film)", "525 to 650 °C": "unlimited growth, off the film's composition, with solid C favoured; the precursor by itself deposits more if its residues can form RuC (which is unstable to its elements at 300 °C, and so stands for an impure film)"}, "°C": [100, 150, 200, 250, 300, 350, 400], "Ru in a cycle": [0, 0, 0, 0, 0.01, 0, 0.8], "Si in a cycle": [0, 0, 0.0097, 0, 0.015, 0, 1.2], "Ru from the precursor alone, with no sink for its carbon": [0, 0, 0, 0, 0, 0, 0], "Ru from the precursor alone, if its residues can form solids, and its carbon graphite, with no barrier": [0, 0, 0, 0, 0, 0.0092, 1.0], "still_changing_in_the_last_cycle": "300 to 325 °C", "where_the_layer_swings_from_cycle_to_cycle_so_that_the_last_ones'_mean_is_given": "475 °C", "C left in broken ligands by its first dose": [0.0064, 3.1, 16, 16, 16, 16, 16], "at_350_°C_where_the_cycles_give_no_growth": {"left_on_each_nm2": {"Si*": 14, "CH2CC*": 5.8, "C2*": 0.14, "CH2C(C)CCH*": 0.13}, "most_limiting_step": "Ru(dmbd)(CO)3* → Ru(dmbd)(CO)2* + CO*, in the dose and purge of Ru(dmbd)(CO)3. Its barrier on the bare face is 0.00 eV. Made ten times faster both ways, it raises the growth a few cycles later from 1.5e-07 to 1e-06, the most of 31 tried that pile up no residue. Over the last 20 of 200 more cycles the mean growth is 7e-07 with that haste, and 7e-08 without."}}, "r²SCAN+rVV10": {"outcomes": {"50 to 350 °C": "no growth of RuSi, with solid C favoured", "375 to 400 °C": "self-limited growth, off the film's composition, with solid C favoured", "425 °C": "self-limited growth, off the film's composition, with solid C favoured; the precursor by itself deposits more if its residues can form RuC (which is unstable to its elements at 300 °C, and so stands for an impure film)", "450 to 650 °C": "unlimited growth, off the film's composition, with solid C favoured; the precursor by itself deposits more if its residues can form RuC (which is unstable to its elements at 300 °C, and so stands for an impure film)"}, "°C": [100, 150, 200, 250, 300, 350, 400], "Ru in a cycle": [0, 0, 0, 0, 0.012, 0.11, 1.1], "Si in a cycle": [0, 0, 0, 0, 0.018, 0.16, 1.6], "Ru from the precursor alone, with no sink for its carbon": [0, 0, 0, 0, 0, 0, 0], "Ru from the precursor alone, if its residues can form solids, and its carbon graphite, with no barrier": [0, 0, 0, 0, 0, 0.021, 0.84], "still_changing_in_the_last_cycle": "325 °C", "earlier_cycles_that_did_grow_where_the_last_doesn't,_if_ten_or_more": {"350 °C": 10}, "C left in broken ligands by its first dose": [0, 0.63, 11, 16, 16, 16, 16], "at_350_°C_where_the_cycles_give_no_growth": {"left_on_each_nm2": {"Si*": 14, "CH2CC*": 3.5, "Ru(CH3C(CH)C(CH2)CH3)*": 0.59, "Ru(CH3C(CH2)C(CH2)CH2)*": 0.32}, "most_limiting_step": "Ru(CH3C(CH)C(CH2)CH3)* → Ru* + CH3C(CH)C(CH2)CH3*, in the dose and purge of SiH3CH3. Its barrier on the bare face is 1.77 eV. Made ten times faster both ways, it raises the growth a few cycles later from 0.11 to 0.36, the most of 27 tried that pile up no residue. Over the last 20 of 200 more cycles the mean growth is 0.37 with that haste, and 0.11 without. It makes a bare adatom, which real growth may not need."}}, "optB88-vdW": {"outcomes": {"50 to 650 °C": "no growth of RuSi, with solid C favoured"}, "°C": [100, 150, 200, 250, 300, 350, 400], "Ru in a cycle": [0, 0, 0, 0.0051, 0, 0, 0], "Si in a cycle": [0, 0, 0, 0.0076, 0, 0, 0], "Ru from the precursor alone, with no sink for its carbon": [0, 0, 0, 0, 0, 0, 0], "Ru from the precursor alone, if its residues can form solids, and its carbon graphite, with no barrier": [0, 0, 0, 0, 0, 0, 3.2], "still_changing_in_the_last_cycle": "250 °C", "C left in broken ligands by its first dose": [0.02, 2.9, 16, 16, 16, 17, 19], "at_400_°C_where_the_cycles_give_no_growth": {"left_on_each_nm2": {"Si*": 14, "CH2CC*": 4.9, "C2*": 1.7}, "most_limiting_step": "Ru(dmbd)(CO)3* → Ru(dmbd)(CO)2* + CO*, in the dose and purge of Ru(dmbd)(CO)3. Its barrier on the bare face is 0.00 eV. Made ten times faster both ways, it raises the growth a few cycles later from 3.2e-05 to 0.00032, the most of 29 tried that pile up no residue. Over the last 20 of 200 more cycles the mean growth is 0.00029 with that haste, and 3.9e-05 without."}}, "RPBE": {"outcomes": {"50 to 300 °C": "no growth of RuSi, with solid C favoured", "325 to 650 °C": "no growth of RuSi"}, "°C": [100, 150, 200, 250, 300, 350, 400], "Ru in a cycle": [0, 0, 0, 0, 0, 0, 0], "Si in a cycle": [0, 0, 0, 0, 0, 0, 0], "Ru from the precursor alone, with no sink for its carbon": [0, 0, 0, 0, 0, 0, 0], "Ru from the precursor alone, if its residues can form solids, and its carbon graphite, with no barrier": [0, 0, 0, 0, 0, 0, 0], "C left in broken ligands by its first dose": [0, 0, 0, 0, 0, 0, 0], "at_400_°C_where_the_cycles_give_no_growth": {"left_on_each_nm2": {"Si*": 14, "C2*": 0.31}, "most_limiting_step": "Ru(dmbd)(CO)3* → Ru(dmbd)(CO)2* + CO*, in the dose and purge of Ru(dmbd)(CO)3. Its barrier on the bare face is 0.19 eV. Made ten times faster both ways, it raises the growth a few cycles later from 3.7e-08 to 2.7e-07, the most of 25 tried that pile up no residue. Over the last 20 of 200 more cycles the mean growth is 3.7e-07 with that haste, and 3.7e-08 without."}}, "rev-vdW-DF2, if every adsorbate crowds every other": {"50 to 75 °C": "no growth of RuSi", "100 to 300 °C": "no growth of RuSi, with solid C favoured", "325 to 350 °C": "no growth of RuSi", "375 °C": "no growth of RuSi; the precursor by itself deposits more if its residues can form RuC (which is unstable to its elements at 300 °C, and so stands for an impure film)", "400 to 425 °C": "no growth of RuSi", "450 to 475 °C": "no growth of RuSi; the precursor by itself deposits more if its residues can form RuC (which is unstable to its elements at 300 °C, and so stands for an impure film)", "500 to 525 °C": "no growth of RuSi", "550 to 650 °C": "no growth of RuSi; the precursor by itself deposits more if its residues can form RuC (which is unstable to its elements at 300 °C, and so stands for an impure film)"}}, "one_simulated_cycle": {"about": "Cycle 14 of rev-vdW-DF2's simulation at 400 °C, on each nm². Only the largest amounts are given.", "doses": [{"dose": "Ru(dmbd)(CO)3", "gases_given_off_less_taken_up": {"CO(g)": 2.4, "Ru(dmbd)(CO)3(g)": -0.8, "C2H2(g)": 0.58, "H2(g)": 0.26}, "left_after_its_purge": {"Si*": 14, "C2*": 1.9, "CH2CC*": 1.6, "Ru(CH3C(CH)C(CH2)CH3)*": 0.42, "Ru(CH3C(CH2)C(CH2)CH2)*": 0.22, "CHC*": 0.17}, "change_in_solids": {"Ru2Si3(s)": 0.22}}, {"dose": "SiH3CH3", "gases_given_off_less_taken_up": {"H2(g)": 4.3, "C2H2(g)": 2.4, "SiH3CH3(g)": -1.2, "CH3CCH(g)": 0.0069}, "left_after_its_purge": {"Si*": 14, "C2*": 3.4, "CHC*": 0.18, "Ru(CH3C(CH)C(CH2)CH3)*": 0.16, "Ru(CH3C(CH2)C(CH2)CH2)*": 0.13, "CH2CC*": 0.065}, "change_in_solids": {"Ru2Si3(s)": 0.18}}]}, "simulated_window_up_to_400_°C": {"rev-vdW-DF2": "none", "r²SCAN+rVV10": "none", "optB88-vdW": "none", "RPBE": "none", "agreement": "No functional has one.", "rev-vdW-DF2, if every adsorbate crowds every other": "none", "self-limited growth, without the window's other conditions": {"rev-vdW-DF2": "375 to 400 °C", "r²SCAN+rVV10": "375 to 400 °C", "optB88-vdW": "none", "RPBE": "none"}}}